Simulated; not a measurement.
{"material": "amorphous Er₀.₉Si₀.₁O₁.₁₃N₀.₂₈ on GaN", "family": "amorphous insulators on GaN and silicon carbide", "design": {"channel": "GaN", "host": "Er", "guest": "Si", "share": 0.1, "nitrogen": 0.2}, "what": "one periodic stack of amorphous Er₀.₉Si₀.₁O₁.₁₃N₀.₂₈ and GaN(0001), with two interfaces", "formula": "Er40Ga120H18N134O56Si4", "method": "Quenched from the melt with the learned potential PET-MAD, and partly relaxed in r²SCAN (our DFT code) with the channel's inner planes held. The barriers use this stack's line-up, HSE06 edges for the channel, and dielectric-dependent PBE0 edges for the vibrating glass. The channel is two mirrored halves, whose backs are capped with hydrogen and face each other across a gap.", "check_against_measurements": {"summary": "Barriers for holes were compared with 18 photoemission values from three groups, mostly of simple oxides on GaN. A change of insulator within one group's values was 0.63 eV off, against 1.03 eV for predicting no change, but among the metal oxides alone it was hardly better than predicting no change. Barriers for electrons failed the same check (1.6 eV off, no better than no change), and oxynitrides, the interface's own dipole and the other properties are unchecked.", "properties": {"barrier for holes": {"bar": "missed, with an error in a change of 0.63 eV, where 0.5 was allowed and predicting no change gives 1.03", "least_change_taken_as_resolved": "0.65 eV"}}, "failed": {"barrier for electrons": "an error in a change of 1.63 eV, against a bar of 0.50 and 1.60 for predicting no change"}}, "known_limit": "Against 12 measured cases on GaN and SiC, ten of this method's conduction edges were within about 0.8 eV, as often high as low. MgO's was about 3 eV too low, and that of an oxide of Al and Ti 1.5 eV too high. So a change in the barrier for electrons between insulators was no better than predicting none. Where our DFT code holds a lanthanide's 4f shell in the core, it uses pslibrary's PAW files with an added f projector. That projector was set by agreement with VASP, so a repeat in VASP isn't wholly independent.", "caveats": ["The learned potential treated Er as Y. DFT has Er with its 4f shell in the core, so the edges leave out any 4f levels.", "By our own rule, a cell is partly crystallised if its cations' strongest Bragg peak is over half a perfect crystal's. Glassy ones have 0.15 to 0.4 of it, and some lie between.", "The hybrid's gaps of these glasses can miss those of real films by about 2 eV either way. Silica's is 9.9 eV against a measured 8.9 (Afanas'ev and Stesmans, 2000), and MgO's barriers on GaN are 2.3 eV for holes and 0.1 for electrons, against a measured 1.2 and 2.8 (Supardan and colleagues, 2019)."], "quench_ps": 13.8, "partly_crystallised": false, "strongest_bragg_peak_of_the_cations": 0.312, "barriers_ev": {"electrons": 0.801, "holes": 0.214}, "r2scan_gap_at_one_k_point_ev": 1.781, "largest_force_left_ev_angstrom": 0.065, "structure_from_learned_potential": {"lattice_angstrom": [[9.567, 5.524, 0.0], [-9.567, 5.524, 0.0], [0.0, 0.0, 47.477]], "sites_fractional": [["Ga", 0.9959, 0.5019, 0.5955], ["Ga", 0.1679, 0.8433, 0.5915], ["Ga", 0.9899, 0.002, 0.5907], ["Ga", 0.1625, 0.3331, 0.5921], ["Ga", 0.3303, 0.672, 0.5836], ["Ga", 0.3251, 0.173, 0.5903], ["Ga", 0.5016, 0.504, 0.5835], ["Ga", 0.6644, 0.8373, 0.591], ["Ga", 0.5016, 0.0039, 0.587], ["Ga", 0.653, 0.3319, 0.595], ["Ga", 0.8373, 0.665, 0.5949], ["Ga", 0.8294, 0.1757, 0.5932], ["N", 0.1623, 0.6707, 0.5782], ["N", 0.3326, 0.0077, 0.577], ["N", 0.1578, 0.1676, 0.5768], ["N", 0.3317, 0.5032, 0.5778], ["N", 0.4988, 0.8328, 0.5754], ["N", 0.4932, 0.3347, 0.5762], ["N", 0.6711, 0.6705, 0.5786], ["N", 0.8257, 0.0064, 0.5773], ["N", 0.666, 0.1756, 0.5771], ["N", 0.8276, 0.4976, 0.5795], ["N", 0.9964, 0.835, 0.5785], ["N", 0.9996, 0.3389, 0.5788], ["Ga", 0.1628, 0.6665, 0.5361], ["Ga", 0.3326, 0.0008, 0.536], ["Ga", 0.1652, 0.1663, 0.5361], ["Ga", 0.3314, 0.4984, 0.5348], ["Ga", 0.5018, 0.8346, 0.5346], ["Ga", 0.5003, 0.3312, 0.5354], ["Ga", 0.6705, 0.6694, 0.5361], ["Ga", 0.833, 0.0023, 0.5365], ["Ga", 0.6686, 0.1696, 0.5365], ["Ga", 0.8321, 0.4992, 0.5381], ["Ga", 0.9989, 0.8333, 0.5371], ["Ga", 0.999, 0.3339, 0.5375], ["N", 0.0, 0.5, 0.5228], ["N", 0.1667, 0.8333, 0.5228], ["N", 0.0, 0.0, 0.5228], ["N", 0.1667, 0.3333, 0.5228], ["N", 0.3333, 0.6667, 0.5228], ["N", 0.3333, 0.1667, 0.5228], ["N", 0.5, 0.5, 0.5228], ["N", 0.6667, 0.8333, 0.5228], ["N", 0.5, 0.0, 0.5228], ["N", 0.6667, 0.3333, 0.5228], ["N", 0.8333, 0.6667, 0.5228], ["N", 0.8333, 0.1667, 0.5228], ["Ga", 0.0, 0.5, 0.4816], ["Ga", 0.1667, 0.8333, 0.4816], ["Ga", 0.0, 0.0, 0.4816], ["Ga", 0.1667, 0.3333, 0.4816], ["Ga", 0.3333, 0.6667, 0.4816], ["Ga", 0.3333, 0.1667, 0.4816], ["Ga", 0.5, 0.5, 0.4816], ["Ga", 0.6667, 0.8333, 0.4816], ["Ga", 0.5, 0.0, 0.4816], ["Ga", 0.6667, 0.3333, 0.4816], ["Ga", 0.8333, 0.6667, 0.4816], ["Ga", 0.8333, 0.1667, 0.4816], ["N", 0.1667, 0.6667, 0.4681], ["N", 0.3333, 1.0, 0.4681], ["N", 0.1667, 0.1667, 0.4681], ["N", 0.3333, 0.5, 0.4681], ["N", 0.5, 0.8333, 0.4681], ["N", 0.5, 0.3333, 0.4681], ["N", 0.6667, 0.6667, 0.4681], ["N", 0.8333, 1.0, 0.4681], ["N", 0.6667, 0.1667, 0.4681], ["N", 0.8333, 0.5, 0.4681], ["N", 0.0, 0.8333, 0.4681], ["N", 1.0, 0.3333, 0.4681], ["Ga", 0.1667, 0.6667, 0.4269], ["Ga", 0.3333, 1.0, 0.4269], ["Ga", 0.1667, 0.1667, 0.4269], ["Ga", 0.3333, 0.5, 0.4269], ["Ga", 0.5, 0.8333, 0.4269], ["Ga", 0.5, 0.3333, 0.4269], ["Ga", 0.6667, 0.6667, 0.4269], ["Ga", 0.8333, 1.0, 0.4269], ["Ga", 0.6667, 0.1667, 0.4269], ["Ga", 0.8333, 0.5, 0.4269], ["Ga", 0.0, 0.8333, 0.4269], ["Ga", 1.0, 0.3333, 0.4269], ["N", 0.0, 0.5, 0.4134], ["N", 0.1667, 0.8333, 0.4134], ["N", 0.0, 0.0, 0.4134], ["N", 0.1667, 0.3333, 0.4134], ["N", 0.3333, 0.6667, 0.4134], ["N", 0.3333, 0.1667, 0.4134], ["N", 0.5, 0.5, 0.4134], ["N", 0.6667, 0.8333, 0.4134], ["N", 0.5, 0.0, 0.4134], ["N", 0.6667, 0.3333, 0.4134], ["N", 0.8333, 0.6667, 0.4134], ["N", 0.8333, 0.1667, 0.4134], ["Ga", 0.0, 0.5, 0.3722], ["Ga", 0.1667, 0.8333, 0.3722], ["Ga", 0.0, 0.0, 0.3722], ["Ga", 0.1667, 0.3333, 0.3722], ["Ga", 0.3333, 0.6667, 0.3722], ["Ga", 0.3333, 0.1667, 0.3722], ["Ga", 0.5, 0.5, 0.3722], ["Ga", 0.6667, 0.8333, 0.3722], ["Ga", 0.5, 0.0, 0.3722], ["Ga", 0.6667, 0.3333, 0.3722], ["Ga", 0.8333, 0.6667, 0.3722], ["Ga", 0.8333, 0.1667, 0.3722], ["N", 0.1667, 0.6667, 0.3587], ["N", 0.3333, 1.0, 0.3587], ["N", 0.1667, 0.1667, 0.3587], ["N", 0.3333, 0.5, 0.3587], ["N", 0.5, 0.8333, 0.3587], ["N", 0.5, 0.3333, 0.3587], ["N", 0.6667, 0.6667, 0.3587], ["N", 0.8333, 1.0, 0.3587], ["N", 0.6667, 0.1667, 0.3587], ["N", 0.8333, 0.5, 0.3587], ["N", 0.0, 0.8333, 0.3587], ["N", 1.0, 0.3333, 0.3587], ["H", 0.3333, 1.0, 0.3372], ["H", 0.1667, 0.1667, 0.3372], ["H", 0.3333, 0.5, 0.3372], ["H", 0.5, 0.8333, 0.3372], ["H", 0.6667, 0.6667, 0.3372], ["H", 0.6667, 0.1667, 0.3372], ["H", 0.8333, 0.5, 0.3372], ["H", 0.0, 0.8333, 0.3372], ["H", 1.0, 0.3333, 0.3372], ["Ga", 0.0117, 0.5056, 0.0008], ["Ga", 0.1559, 0.8446, 0.9984], ["Ga", 0.9978, 0.9954, 0.0027], ["Ga", 0.1563, 0.3166, 0.9944], ["Ga", 0.3345, 0.6641, 0.9991], ["Ga", 0.3495, 0.1704, 0.0004], ["Ga", 0.5004, 0.5054, 0.0079], ["Ga", 0.6884, 0.8425, 0.9978], ["Ga", 0.4912, 0.9861, 0.0002], ["Ga", 0.679, 0.3512, 0.9987], ["Ga", 0.8216, 0.6453, 0.9988], ["Ga", 0.8242, 0.1781, 0.9968], ["N", 0.1748, 0.6799, 0.0126], ["N", 0.3309, 0.9978, 0.0139], ["N", 0.1726, 0.1613, 0.0122], ["N", 0.3242, 0.4902, 0.0123], ["N", 0.5091, 0.8276, 0.0127], ["N", 0.5077, 0.3409, 0.0144], ["N", 0.6695, 0.6696, 0.0145], ["N", 0.8403, 0.0154, 0.0132], ["N", 0.6543, 0.1675, 0.0126], ["N", 0.8444, 0.4982, 0.0159], ["N", 0.983, 0.8228, 0.0143], ["N", 0.0024, 0.3325, 0.0123], ["Ga", 0.1677, 0.6691, 0.054], ["Ga", 0.3329, 0.999, 0.0547], ["Ga", 0.1679, 0.1671, 0.0541], ["Ga", 0.3293, 0.4983, 0.0547], ["Ga", 0.5016, 0.8323, 0.054], ["Ga", 0.5015, 0.3325, 0.0558], ["Ga", 0.6696, 0.6697, 0.0555], ["Ga", 0.8336, 0.0026, 0.0545], ["Ga", 0.6654, 0.1669, 0.0539], ["Ga", 0.8347, 0.4996, 0.0557], ["Ga", 0.9982, 0.8313, 0.0551], ["Ga", 0.9999, 0.3325, 0.0535], ["N", 0.0, 0.5, 0.0682], ["N", 0.1667, 0.8333, 0.0682], ["N", 0.0, 0.0, 0.0682], ["N", 0.1667, 0.3333, 0.0682], ["N", 0.3333, 0.6667, 0.0682], ["N", 0.3333, 0.1667, 0.0682], ["N", 0.5, 0.5, 0.0682], ["N", 0.6667, 0.8333, 0.0682], ["N", 0.5, 0.0, 0.0682], ["N", 0.6667, 0.3333, 0.0682], ["N", 0.8333, 0.6667, 0.0682], ["N", 0.8333, 0.1667, 0.0682], ["Ga", 0.0, 0.5, 0.1094], ["Ga", 0.1667, 0.8333, 0.1094], ["Ga", 0.0, 0.0, 0.1094], ["Ga", 0.1667, 0.3333, 0.1094], ["Ga", 0.3333, 0.6667, 0.1094], ["Ga", 0.3333, 0.1667, 0.1094], ["Ga", 0.5, 0.5, 0.1094], ["Ga", 0.6667, 0.8333, 0.1094], ["Ga", 0.5, 0.0, 0.1094], ["Ga", 0.6667, 0.3333, 0.1094], ["Ga", 0.8333, 0.6667, 0.1094], ["Ga", 0.8333, 0.1667, 0.1094], ["N", 0.1667, 0.6667, 0.1229], ["N", 0.3333, 1.0, 0.1229], ["N", 0.1667, 0.1667, 0.1229], ["N", 0.3333, 0.5, 0.1229], ["N", 0.5, 0.8333, 0.1229], ["N", 0.5, 0.3333, 0.1229], ["N", 0.6667, 0.6667, 0.1229], ["N", 0.8333, 1.0, 0.1229], ["N", 0.6667, 0.1667, 0.1229], ["N", 0.8333, 0.5, 0.1229], ["N", 0.0, 0.8333, 0.1229], ["N", 1.0, 0.3333, 0.1229], ["Ga", 0.1667, 0.6667, 0.1641], ["Ga", 0.3333, 1.0, 0.1641], ["Ga", 0.1667, 0.1667, 0.1641], ["Ga", 0.3333, 0.5, 0.1641], ["Ga", 0.5, 0.8333, 0.1641], ["Ga", 0.5, 0.3333, 0.1641], ["Ga", 0.6667, 0.6667, 0.1641], ["Ga", 0.8333, 1.0, 0.1641], ["Ga", 0.6667, 0.1667, 0.1641], ["Ga", 0.8333, 0.5, 0.1641], ["Ga", 0.0, 0.8333, 0.1641], ["Ga", 1.0, 0.3333, 0.1641], ["N", 0.0, 0.5, 0.1776], ["N", 0.1667, 0.8333, 0.1776], ["N", 0.0, 0.0, 0.1776], ["N", 0.1667, 0.3333, 0.1776], ["N", 0.3333, 0.6667, 0.1776], ["N", 0.3333, 0.1667, 0.1776], ["N", 0.5, 0.5, 0.1776], ["N", 0.6667, 0.8333, 0.1776], ["N", 0.5, 0.0, 0.1776], ["N", 0.6667, 0.3333, 0.1776], ["N", 0.8333, 0.6667, 0.1776], ["N", 0.8333, 0.1667, 0.1776], ["Ga", 0.0, 0.5, 0.2188], ["Ga", 0.1667, 0.8333, 0.2188], ["Ga", 0.0, 0.0, 0.2188], ["Ga", 0.1667, 0.3333, 0.2188], ["Ga", 0.3333, 0.6667, 0.2188], ["Ga", 0.3333, 0.1667, 0.2188], ["Ga", 0.5, 0.5, 0.2188], ["Ga", 0.6667, 0.8333, 0.2188], ["Ga", 0.5, 0.0, 0.2188], ["Ga", 0.6667, 0.3333, 0.2188], ["Ga", 0.8333, 0.6667, 0.2188], ["Ga", 0.8333, 0.1667, 0.2188], ["N", 0.1667, 0.6667, 0.2323], ["N", 0.3333, 1.0, 0.2323], ["N", 0.1667, 0.1667, 0.2323], ["N", 0.3333, 0.5, 0.2323], ["N", 0.5, 0.8333, 0.2323], ["N", 0.5, 0.3333, 0.2323], ["N", 0.6667, 0.6667, 0.2323], ["N", 0.8333, 1.0, 0.2323], ["N", 0.6667, 0.1667, 0.2323], ["N", 0.8333, 0.5, 0.2323], ["N", 0.0, 0.8333, 0.2323], ["N", 1.0, 0.3333, 0.2323], ["H", 0.3333, 1.0, 0.2538], ["H", 0.1667, 0.1667, 0.2538], ["H", 0.3333, 0.5, 0.2538], ["H", 0.5, 0.8333, 0.2538], ["H", 0.6667, 0.6667, 0.2538], ["H", 0.6667, 0.1667, 0.2538], ["H", 0.8333, 0.5, 0.2538], ["H", 0.0, 0.8333, 0.2538], ["H", 1.0, 0.3333, 0.2538], ["O", 0.9664, 0.4522, 0.6926], ["N", 0.4393, 0.519, 0.6976], ["O", 0.2762, 0.689, 0.6677], ["O", 0.6249, 0.3649, 0.6961], ["O", 0.5971, 0.9603, 0.9108], ["N", 0.1124, 0.8763, 0.9603], ["Er", 0.4726, 0.361, 0.6657], ["Er", 0.5607, 0.1115, 0.9373], ["N", 0.0886, 0.2867, 0.6932], ["Er", 0.6634, 0.0053, 0.6539], ["O", 0.8453, 0.6191, 0.7478], ["N", 0.7834, 0.2049, 0.9587], ["Er", 0.9114, 0.1287, 0.935], ["O", 0.8076, 0.084, 0.7675], ["N", 0.7432, 0.5291, 0.9648], ["N", 0.8902, 0.8132, 0.7921], ["O", 0.0781, 0.3076, 0.8021], ["Er", 0.0999, 0.6361, 0.8711], ["O", 0.3963, 0.7227, 0.79], ["Er", 0.4351, 0.2151, 0.8786], ["Er", 0.5412, 0.7846, 0.9405], ["O", 0.4019, 0.494, 0.8202], ["O", 0.0103, 0.5291, 0.788], ["Er", 0.2158, 0.0985, 0.937], ["Er", 0.9304, 0.2902, 0.8571], ["Er", 0.5813, 0.0144, 0.8196], ["O", 0.4195, 0.1987, 0.9628], ["Er", 0.162, 0.9746, 0.7132], ["N", 0.0035, 0.5139, 0.6348], ["N", 0.6449, 0.3389, 0.9102], ["Er", 0.4404, 0.7346, 0.6981], ["O", 0.0382, 0.5315, 0.9624], ["O", 0.6584, 0.8304, 0.6291], ["Si", 0.0607, 0.9206, 0.7778], ["O", 0.324, 0.6378, 0.9602], ["O", 0.9762, 0.6256, 0.9107], ["O", 0.1222, 0.7659, 0.7072], ["O", 0.0211, 0.9264, 0.6775], ["O", 0.9603, 0.0071, 0.6286], ["Er", 0.0767, 0.7166, 0.6601], ["Er", 0.257, 0.4476, 0.9259], ["Er", 0.5745, 0.1488, 0.7177], ["O", 0.7952, 0.1766, 0.7023], ["Si", 0.8421, 0.7637, 0.7564], ["O", 0.9546, 0.3012, 0.9048], ["Er", 0.4159, 0.8933, 0.8842], ["O", 0.421, 0.0098, 0.7939], ["Er", 0.9885, 0.9369, 0.8707], ["O", 0.9922, 0.3613, 0.7395], ["N", 0.1338, 0.2612, 0.9557], ["O", 0.2711, 0.6888, 0.9048], ["O", 0.1879, 0.3445, 0.6304], ["O", 0.5478, 0.4416, 0.8612], ["Er", 0.1259, 0.1457, 0.6569], ["Er", 0.2077, 0.5398, 0.8102], ["O", 0.7855, 0.1936, 0.8205], ["Er", 0.8935, 0.0373, 0.8037], ["Er", 0.6022, 0.5065, 0.7288], ["O", 0.1336, 0.4689, 0.853], ["Er", 0.3854, 0.0497, 0.6471], ["O", 0.266, 0.6273, 0.7336], ["Si", 0.9571, 0.3063, 0.7067], ["O", 0.3627, 0.0506, 0.7386], ["N", 0.605, 0.324, 0.6335], ["O", 0.4839, 0.5701, 0.9288], ["O", 0.4493, 0.9234, 0.9626], ["Er", 0.759, 0.5358, 0.8808], ["O", 0.6612, 0.5482, 0.8115], ["Er", 0.5373, 0.4116, 0.9398], ["O", 0.815, 0.1968, 0.6324], ["Er", 0.4285, 0.2023, 0.7743], ["O", 0.6485, 0.2715, 0.7601], ["N", 0.1576, 0.0684, 0.7962], ["O", 0.5069, 0.9827, 0.6244], ["Er", 0.2509, 0.9477, 0.8274], ["N", 0.755, 0.8622, 0.9595], ["O", 0.816, 0.7474, 0.892], ["Er", 0.582, 0.7007, 0.7944], ["O", 0.034, 0.7844, 0.8452], ["O", 0.6806, 0.8866, 0.8191], ["O", 0.2849, 0.7791, 0.8454], ["O", 0.3081, 0.1545, 0.6826], ["O", 0.4341, 0.279, 0.8191], ["Er", 0.1517, 0.4703, 0.6595], ["O", 0.3338, 0.2929, 0.911], ["Er", 0.1884, 0.7294, 0.9436], ["Er", 0.8218, 0.8251, 0.6551], ["O", 0.4139, 0.3772, 0.7525], ["O", 0.5105, 0.0259, 0.6796], ["O", 0.3607, 0.0272, 0.9093], ["O", 0.9788, 0.1103, 0.8483], ["O", 0.1928, 0.8713, 0.6299], ["Er", 0.8637, 0.4154, 0.9346], ["O", 0.3074, 0.1825, 0.6287], ["O", 0.2195, 0.085, 0.8582], ["O", 0.8561, 0.6726, 0.6344], ["O", 0.6839, 0.8649, 0.6864], ["N", 0.987, 0.921, 0.7446], ["Er", 0.7969, 0.3648, 0.6555], ["O", 0.8845, 0.4904, 0.8512], ["N", 0.6789, 0.7343, 0.7491], ["O", 0.5378, 0.9196, 0.7322], ["O", 0.1357, 0.8206, 0.7785], ["Er", 0.7538, 0.9558, 0.7296], ["Er", 0.3544, 0.8492, 0.7595], ["Er", 0.8552, 0.2957, 0.7783], ["O", 0.4788, 0.0625, 0.8534], ["Er", 0.2615, 0.4183, 0.7283], ["O", 0.0087, 0.0012, 0.9154], ["Er", 0.0367, 0.5916, 0.736], ["Er", 0.8863, 0.7807, 0.9369], ["Si", 0.5169, 0.4442, 0.8279], ["Er", 0.2038, 0.2372, 0.8267], ["Er", 0.906, 0.6297, 0.8109]]}, "structure_after_r2scan": {"lattice_angstrom": [[9.567, 5.524, 0.0], [-9.567, 5.524, 0.0], [0.0, 0.0, 47.477]], "sites_fractional": [["Ga", 0.9967, 0.4997, 0.5968], ["Ga", 0.1687, 0.8394, 0.5912], ["Ga", 0.9961, 0.0054, 0.5909], ["Ga", 0.1644, 0.333, 0.5937], ["Ga", 0.3339, 0.673, 0.5851], ["Ga", 0.33, 0.171, 0.5914], ["Ga", 0.5029, 0.5022, 0.585], ["Ga", 0.6676, 0.8359, 0.5897], ["Ga", 0.501, 0.0036, 0.5878], ["Ga", 0.6614, 0.3383, 0.5964], ["Ga", 0.8375, 0.6669, 0.5936], ["Ga", 0.8293, 0.1705, 0.5937], ["N", 0.1641, 0.6679, 0.5784], ["N", 0.3324, 0.0054, 0.5769], ["N", 0.1648, 0.1706, 0.5776], ["N", 0.3333, 0.5029, 0.5784], ["N", 0.5013, 0.8341, 0.5755], ["N", 0.497, 0.3338, 0.5771], ["N", 0.6711, 0.6683, 0.5777], ["N", 0.8304, 0.006, 0.5771], ["N", 0.6671, 0.1748, 0.578], ["N", 0.833, 0.5007, 0.5793], ["N", 0.9996, 0.8373, 0.5783], ["N", 1.0, 0.3358, 0.5798], ["Ga", 0.1632, 0.6659, 0.5365], ["Ga", 0.3326, 0.0007, 0.5362], ["Ga", 0.1663, 0.1671, 0.5367], ["Ga", 0.3316, 0.4985, 0.5355], ["Ga", 0.5014, 0.8345, 0.5348], ["Ga", 0.5005, 0.3311, 0.5361], ["Ga", 0.6697, 0.6682, 0.536], ["Ga", 0.8338, 0.0026, 0.5365], ["Ga", 0.6686, 0.1697, 0.5371], ["Ga", 0.8331, 0.4995, 0.5382], ["Ga", 0.9995, 0.8338, 0.5371], ["Ga", 0.9992, 0.3337, 0.5381], ["N", 0.0, 0.5, 0.5228], ["N", 0.1667, 0.8333, 0.5228], ["N", 0.0, 0.0, 0.5228], ["N", 0.1667, 0.3333, 0.5228], ["N", 0.3333, 0.6667, 0.5228], ["N", 0.3333, 0.1667, 0.5228], ["N", 0.5, 0.5, 0.5228], ["N", 0.6667, 0.8333, 0.5228], ["N", 0.5, 0.0, 0.5228], ["N", 0.6667, 0.3333, 0.5228], ["N", 0.8333, 0.6667, 0.5228], ["N", 0.8333, 0.1667, 0.5228], ["Ga", 0.0, 0.5, 0.4816], ["Ga", 0.1667, 0.8333, 0.4816], ["Ga", 0.0, 0.0, 0.4816], ["Ga", 0.1667, 0.3333, 0.4816], ["Ga", 0.3333, 0.6667, 0.4816], ["Ga", 0.3333, 0.1667, 0.4816], ["Ga", 0.5, 0.5, 0.4816], ["Ga", 0.6667, 0.8333, 0.4816], ["Ga", 0.5, 0.0, 0.4816], ["Ga", 0.6667, 0.3333, 0.4816], ["Ga", 0.8333, 0.6667, 0.4816], ["Ga", 0.8333, 0.1667, 0.4816], ["N", 0.1667, 0.6667, 0.4681], ["N", 0.3333, 1.0, 0.4681], ["N", 0.1667, 0.1667, 0.4681], ["N", 0.3333, 0.5, 0.4681], ["N", 0.5, 0.8333, 0.4681], ["N", 0.5, 0.3333, 0.4681], ["N", 0.6667, 0.6667, 0.4681], ["N", 0.8333, 1.0, 0.4681], ["N", 0.6667, 0.1667, 0.4681], ["N", 0.8333, 0.5, 0.4681], ["N", 0.0, 0.8333, 0.4681], ["N", 1.0, 0.3333, 0.4681], ["Ga", 0.1667, 0.6667, 0.4269], ["Ga", 0.3333, 1.0, 0.4269], ["Ga", 0.1667, 0.1667, 0.4269], ["Ga", 0.3333, 0.5, 0.4269], ["Ga", 0.5, 0.8333, 0.4269], ["Ga", 0.5, 0.3333, 0.4269], ["Ga", 0.6667, 0.6667, 0.4269], ["Ga", 0.8333, 1.0, 0.4269], ["Ga", 0.6667, 0.1667, 0.4269], ["Ga", 0.8333, 0.5, 0.4269], ["Ga", 0.0, 0.8333, 0.4269], ["Ga", 1.0, 0.3333, 0.4269], ["N", 0.0, 0.5, 0.4134], ["N", 0.1667, 0.8333, 0.4134], ["N", 0.0, 0.0, 0.4134], ["N", 0.1667, 0.3333, 0.4134], ["N", 0.3333, 0.6667, 0.4134], ["N", 0.3333, 0.1667, 0.4134], ["N", 0.5, 0.5, 0.4134], ["N", 0.6667, 0.8333, 0.4134], ["N", 0.5, 0.0, 0.4134], ["N", 0.6667, 0.3333, 0.4134], ["N", 0.8333, 0.6667, 0.4134], ["N", 0.8333, 0.1667, 0.4134], ["Ga", 0.0, 0.5, 0.3722], ["Ga", 0.1667, 0.8333, 0.3722], ["Ga", 0.0, 0.0, 0.3722], ["Ga", 0.1667, 0.3333, 0.3722], ["Ga", 0.3333, 0.6667, 0.3722], ["Ga", 0.3333, 0.1667, 0.3722], ["Ga", 0.5, 0.5, 0.3722], ["Ga", 0.6667, 0.8333, 0.3722], ["Ga", 0.5, 0.0, 0.3722], ["Ga", 0.6667, 0.3333, 0.3722], ["Ga", 0.8333, 0.6667, 0.3722], ["Ga", 0.8333, 0.1667, 0.3722], ["N", 0.1667, 0.6667, 0.3587], ["N", 0.3333, 1.0, 0.3587], ["N", 0.1667, 0.1667, 0.3587], ["N", 0.3333, 0.5, 0.3587], ["N", 0.5, 0.8333, 0.3587], ["N", 0.5, 0.3333, 0.3587], ["N", 0.6667, 0.6667, 0.3587], ["N", 0.8333, 1.0, 0.3587], ["N", 0.6667, 0.1667, 0.3587], ["N", 0.8333, 0.5, 0.3587], ["N", 0.0, 0.8333, 0.3587], ["N", 1.0, 0.3333, 0.3587], ["H", 0.3333, 1.0, 0.3372], ["H", 0.1667, 0.1667, 0.3372], ["H", 0.3333, 0.5, 0.3372], ["H", 0.5, 0.8333, 0.3372], ["H", 0.6667, 0.6667, 0.3372], ["H", 0.6667, 0.1667, 0.3372], ["H", 0.8333, 0.5, 0.3372], ["H", 0.0, 0.8333, 0.3372], ["H", 1.0, 0.3333, 0.3372], ["Ga", 0.0047, 0.4975, 0.0005], ["Ga", 0.1552, 0.8371, 0.9969], ["Ga", 0.9975, 0.9962, 0.0048], ["Ga", 0.1617, 0.3167, 0.9939], ["Ga", 0.3328, 0.6581, 0.9986], ["Ga", 0.3466, 0.1659, 0.0008], ["Ga", 0.5171, 0.5026, 0.0012], ["Ga", 0.6866, 0.8388, 0.9972], ["Ga", 0.4924, 0.9841, 0.0], ["Ga", 0.6696, 0.3491, 0.9999], ["Ga", 0.8153, 0.6444, 0.0009], ["Ga", 0.8239, 0.1739, 0.9955], ["N", 0.1704, 0.6718, 0.0117], ["N", 0.3286, 0.9918, 0.0131], ["N", 0.1721, 0.1598, 0.0125], ["N", 0.3338, 0.4884, 0.0104], ["N", 0.5066, 0.824, 0.0125], ["N", 0.5001, 0.3321, 0.0158], ["N", 0.6686, 0.6726, 0.0157], ["N", 0.8372, 0.0116, 0.0128], ["N", 0.6566, 0.1668, 0.0117], ["N", 0.8421, 0.4963, 0.0157], ["N", 0.9859, 0.8225, 0.0135], ["N", 0.0023, 0.3281, 0.0116], ["Ga", 0.1674, 0.6681, 0.0535], ["Ga", 0.3326, 0.9985, 0.0543], ["Ga", 0.1688, 0.168, 0.0543], ["Ga", 0.3329, 0.4976, 0.053], ["Ga", 0.5012, 0.8311, 0.0538], ["Ga", 0.5003, 0.3332, 0.0558], ["Ga", 0.6668, 0.6683, 0.0556], ["Ga", 0.832, 0.0018, 0.0544], ["Ga", 0.6655, 0.1671, 0.0535], ["Ga", 0.8346, 0.4993, 0.0557], ["Ga", 0.9983, 0.8305, 0.0549], ["Ga", 0.0002, 0.3317, 0.0531], ["N", 0.0, 0.5, 0.0682], ["N", 0.1667, 0.8333, 0.0682], ["N", 0.0, 0.0, 0.0682], ["N", 0.1667, 0.3333, 0.0682], ["N", 0.3333, 0.6667, 0.0682], ["N", 0.3333, 0.1667, 0.0682], ["N", 0.5, 0.5, 0.0682], ["N", 0.6667, 0.8333, 0.0682], ["N", 0.5, 0.0, 0.0682], ["N", 0.6667, 0.3333, 0.0682], ["N", 0.8333, 0.6667, 0.0682], ["N", 0.8333, 0.1667, 0.0682], ["Ga", 0.0, 0.5, 0.1094], ["Ga", 0.1667, 0.8333, 0.1094], ["Ga", 0.0, 0.0, 0.1094], ["Ga", 0.1667, 0.3333, 0.1094], ["Ga", 0.3333, 0.6667, 0.1094], ["Ga", 0.3333, 0.1667, 0.1094], ["Ga", 0.5, 0.5, 0.1094], ["Ga", 0.6667, 0.8333, 0.1094], ["Ga", 0.5, 0.0, 0.1094], ["Ga", 0.6667, 0.3333, 0.1094], ["Ga", 0.8333, 0.6667, 0.1094], ["Ga", 0.8333, 0.1667, 0.1094], ["N", 0.1667, 0.6667, 0.1229], ["N", 0.3333, 1.0, 0.1229], ["N", 0.1667, 0.1667, 0.1229], ["N", 0.3333, 0.5, 0.1229], ["N", 0.5, 0.8333, 0.1229], ["N", 0.5, 0.3333, 0.1229], ["N", 0.6667, 0.6667, 0.1229], ["N", 0.8333, 1.0, 0.1229], ["N", 0.6667, 0.1667, 0.1229], ["N", 0.8333, 0.5, 0.1229], ["N", 0.0, 0.8333, 0.1229], ["N", 1.0, 0.3333, 0.1229], ["Ga", 0.1667, 0.6667, 0.1641], ["Ga", 0.3333, 1.0, 0.1641], ["Ga", 0.1667, 0.1667, 0.1641], ["Ga", 0.3333, 0.5, 0.1641], ["Ga", 0.5, 0.8333, 0.1641], ["Ga", 0.5, 0.3333, 0.1641], ["Ga", 0.6667, 0.6667, 0.1641], ["Ga", 0.8333, 1.0, 0.1641], ["Ga", 0.6667, 0.1667, 0.1641], ["Ga", 0.8333, 0.5, 0.1641], ["Ga", 0.0, 0.8333, 0.1641], ["Ga", 1.0, 0.3333, 0.1641], ["N", 0.0, 0.5, 0.1776], ["N", 0.1667, 0.8333, 0.1776], ["N", 0.0, 0.0, 0.1776], ["N", 0.1667, 0.3333, 0.1776], ["N", 0.3333, 0.6667, 0.1776], ["N", 0.3333, 0.1667, 0.1776], ["N", 0.5, 0.5, 0.1776], ["N", 0.6667, 0.8333, 0.1776], ["N", 0.5, 0.0, 0.1776], ["N", 0.6667, 0.3333, 0.1776], ["N", 0.8333, 0.6667, 0.1776], ["N", 0.8333, 0.1667, 0.1776], ["Ga", 0.0, 0.5, 0.2188], ["Ga", 0.1667, 0.8333, 0.2188], ["Ga", 0.0, 0.0, 0.2188], ["Ga", 0.1667, 0.3333, 0.2188], ["Ga", 0.3333, 0.6667, 0.2188], ["Ga", 0.3333, 0.1667, 0.2188], ["Ga", 0.5, 0.5, 0.2188], ["Ga", 0.6667, 0.8333, 0.2188], ["Ga", 0.5, 0.0, 0.2188], ["Ga", 0.6667, 0.3333, 0.2188], ["Ga", 0.8333, 0.6667, 0.2188], ["Ga", 0.8333, 0.1667, 0.2188], ["N", 0.1667, 0.6667, 0.2323], ["N", 0.3333, 1.0, 0.2323], ["N", 0.1667, 0.1667, 0.2323], ["N", 0.3333, 0.5, 0.2323], ["N", 0.5, 0.8333, 0.2323], ["N", 0.5, 0.3333, 0.2323], ["N", 0.6667, 0.6667, 0.2323], ["N", 0.8333, 1.0, 0.2323], ["N", 0.6667, 0.1667, 0.2323], ["N", 0.8333, 0.5, 0.2323], ["N", 0.0, 0.8333, 0.2323], ["N", 1.0, 0.3333, 0.2323], ["H", 0.3333, 1.0, 0.2538], ["H", 0.1667, 0.1667, 0.2538], ["H", 0.3333, 0.5, 0.2538], ["H", 0.5, 0.8333, 0.2538], ["H", 0.6667, 0.6667, 0.2538], ["H", 0.6667, 0.1667, 0.2538], ["H", 0.8333, 0.5, 0.2538], ["H", 0.0, 0.8333, 0.2538], ["H", 1.0, 0.3333, 0.2538], ["O", 0.9752, 0.4394, 0.6935], ["N", 0.4673, 0.4962, 0.7003], ["O", 0.3502, 0.6767, 0.665], ["O", 0.6438, 0.3499, 0.6989], ["O", 0.578, 0.9308, 0.9097], ["N", 0.1076, 0.8531, 0.9578], ["Er", 0.4925, 0.3434, 0.6695], ["Er", 0.5659, 0.0928, 0.9356], ["N", 0.1133, 0.2926, 0.6943], ["Er", 0.6413, 0.981, 0.6523], ["O", 0.8579, 0.6075, 0.7424], ["N", 0.7865, 0.1831, 0.9561], ["Er", 0.9205, 0.1102, 0.9358], ["O", 0.8342, 0.0755, 0.7677], ["N", 0.6801, 0.5072, 0.9724], ["N", 0.9156, 0.7892, 0.7893], ["O", 0.0811, 0.2929, 0.8066], ["Er", 0.0939, 0.6147, 0.8698], ["O", 0.3906, 0.6907, 0.7874], ["Er", 0.4368, 0.1982, 0.8771], ["Er", 0.5273, 0.7663, 0.9407], ["O", 0.4004, 0.4703, 0.82], ["O", 0.0152, 0.5147, 0.7939], ["Er", 0.223, 0.073, 0.9355], ["Er", 0.9508, 0.2584, 0.8531], ["Er", 0.5889, 0.9975, 0.8196], ["O", 0.4102, 0.1869, 0.9623], ["Er", 0.1704, 0.9538, 0.7123], ["N", 0.0017, 0.5054, 0.6365], ["N", 0.6475, 0.3228, 0.911], ["Er", 0.4783, 0.7071, 0.6993], ["O", 0.001, 0.5044, 0.9617], ["O", 0.6689, 0.8311, 0.6275], ["Si", 0.0775, 0.8982, 0.7727], ["O", 0.3116, 0.6328, 0.9595], ["O", 0.9683, 0.5908, 0.9092], ["O", 0.1285, 0.7506, 0.6996], ["O", 0.035, 0.9232, 0.676], ["O", 0.9794, 0.0238, 0.6289], ["Er", 0.036, 0.7047, 0.6568], ["Er", 0.2528, 0.4161, 0.9224], ["Er", 0.6006, 0.138, 0.7194], ["O", 0.8211, 0.1676, 0.7082], ["Si", 0.8514, 0.7467, 0.7541], ["O", 0.9554, 0.2657, 0.902], ["Er", 0.4025, 0.8725, 0.8841], ["O", 0.4274, 0.9817, 0.7932], ["Er", 0.0006, 0.9193, 0.8701], ["O", 0.0185, 0.3691, 0.7417], ["N", 0.1356, 0.2524, 0.955], ["O", 0.2574, 0.6759, 0.9036], ["O", 0.1902, 0.3446, 0.6321], ["O", 0.5533, 0.422, 0.8605], ["Er", 0.1423, 0.153, 0.6586], ["Er", 0.2132, 0.5278, 0.8126], ["O", 0.7885, 0.1759, 0.8209], ["Er", 0.8899, 0.9912, 0.8014], ["Er", 0.617, 0.4826, 0.731], ["O", 0.1337, 0.4548, 0.8548], ["Er", 0.3639, 0.0217, 0.6506], ["O", 0.2882, 0.6202, 0.7298], ["Si", 0.9796, 0.3047, 0.7092], ["O", 0.3846, 0.0388, 0.7366], ["N", 0.6358, 0.3533, 0.6348], ["O", 0.4695, 0.5482, 0.9294], ["O", 0.4644, 0.9232, 0.9627], ["Er", 0.7597, 0.5182, 0.8823], ["O", 0.6611, 0.5324, 0.8104], ["Er", 0.526, 0.3882, 0.9387], ["O", 0.8002, 0.171, 0.6329], ["Er", 0.4391, 0.1775, 0.7734], ["O", 0.6628, 0.2523, 0.7621], ["N", 0.1813, 0.0402, 0.7926], ["O", 0.4849, 0.9679, 0.6249], ["Er", 0.2622, 0.9298, 0.8273], ["N", 0.7496, 0.85, 0.958], ["O", 0.8263, 0.7336, 0.8918], ["Er", 0.5709, 0.6696, 0.7915], ["O", 0.0427, 0.7716, 0.8448], ["O", 0.6779, 0.8608, 0.8143], ["O", 0.283, 0.7531, 0.8439], ["O", 0.3094, 0.1416, 0.6841], ["O", 0.44, 0.2594, 0.818], ["Er", 0.1661, 0.4807, 0.6611], ["O", 0.3301, 0.271, 0.9089], ["Er", 0.1574, 0.689, 0.942], ["Er", 0.8373, 0.8463, 0.6536], ["O", 0.4253, 0.3578, 0.7544], ["O", 0.5484, 0.0775, 0.6765], ["O", 0.3635, 0.0198, 0.9081], ["O", 0.9824, 0.0739, 0.8443], ["O", 0.1857, 0.848, 0.6299], ["Er", 0.867, 0.3737, 0.9287], ["O", 0.3202, 0.1711, 0.6302], ["O", 0.227, 0.069, 0.8562], ["O", 0.8598, 0.6901, 0.6326], ["O", 0.7011, 0.8676, 0.6854], ["N", 0.9902, 0.9097, 0.742], ["Er", 0.794, 0.335, 0.658], ["O", 0.8778, 0.4799, 0.852], ["N", 0.687, 0.7193, 0.7492], ["O", 0.5608, 0.9131, 0.7307], ["O", 0.1528, 0.8041, 0.7619], ["Er", 0.7764, 0.9521, 0.7292], ["Er", 0.374, 0.8338, 0.7568], ["Er", 0.8752, 0.283, 0.7796], ["O", 0.4733, 0.0377, 0.8523], ["Er", 0.2832, 0.4083, 0.7283], ["O", 0.0143, 0.9852, 0.9146], ["Er", 0.0578, 0.5951, 0.7325], ["Er", 0.8854, 0.7802, 0.936], ["Si", 0.5187, 0.4244, 0.8273], ["Er", 0.21, 0.2059, 0.822], ["Er", 0.8979, 0.6017, 0.8134]]}, "definitions": "The barrier for holes is the channel's valence edge less the insulator's, and that for electrons is the insulator's conduction edge less the channel's. By our own rule, the glass's valence edge passes over one filled level for every 20 anions, which in oxides usually puts it 0.2 to 0.7 eV under the highest, and with nitrogen can put it further. Its conduction edge passes over up to as many empty levels that are spread over fewer than ten atoms.", "run_times": ["r²SCAN and HSE06 on the channel's crystal in our DFT code (4 atoms): 11 s on 16 vCPUs (Intel Xeon).", "melt, quench and vibrations of the glass with PET-MAD, 6 runs (101 atoms): 1,414 to 2,026 s each on 4 vCPUs (AMD EPYC).", "r²SCAN relaxation of the glass in our DFT code, 6 runs (101 atoms): 133 to 715 s each on 16 vCPUs (AMD EPYC, Intel Xeon).", "levels of the glass in our DFT code, once with HSE06 and twice with dielectric-dependent PBE0, 6 runs (101 atoms): 257 to 422 s each on 16 vCPUs (AMD EPYC, Intel Xeon).", "melt and quench of the insulator on the channel with PET-MAD, 10 runs (282 atoms): 724 to 2,826 s each on 16 vCPUs (AMD EPYC, Intel Xeon).", "r²SCAN relaxation of the stack in our DFT code, 10 runs (372 atoms): 563 to 1,812 s each on 16 vCPUs (AMD EPYC, Intel Xeon)."]}